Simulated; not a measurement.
{"formula": "Li5Sr2Ag5", "space_group": "Pmmm", "property": "Bader charges", "method": {"name": "r²SCAN, with Bader's analysis of the density", "program": "our DFT code", "known_error": "In our tests on over 100 crystals, our DFT code's and VASP's mean charges of an element differed by 0.01 e in the median, and by about 0.3 e at most, in perchlorates, where our DFT code's match a calculation with all the electrons."}, "notes": ["Sites are numbered by element in the order of the structure's list, and are given only where an element's atoms differ by 0.05 e or more.", "A Bader charge is not an oxidation state: in a salt it's usually smaller, and in an alloy it also counts how the atoms share the space.", "Our own script averages the atoms' charges, and gives any maximum of the density on a bond between two like atoms of a non-metal or metalloid to those atoms.", "Electrons between the atoms, as in an electride, count as an atom's unless the density has a maximum there."], "values": {"mean_charges_e": {"Li": 0.85, "Sr": 1.28, "Ag": -1.36}, "charges_of_unlike_sites_e": {"Sr1": 1.33, "Sr2": 1.23, "Ag1": -1.02, "Ag2": -1.82, "Ag3": -1.07}, "mean_basin_volumes_Å3": {"Li": 4.0, "Sr": 22.9, "Ag": 38.6}}, "structure": {"cell": {"a": 4.594, "b": 5.595, "c": 10.077}, "sites": [["Li", "1a", 0, 0, 0], ["Li", "4u", 0, 0.2531, 0.257], ["Sr", "1d", 0.5, 0, 0.5], ["Sr", "1f", 0.5, 0.5, 0], ["Ag", "1g", 0, 0.5, 0.5], ["Ag", "2s", 0.5, 0, 0.1731], ["Ag", "2t", 0.5, 0.5, 0.3267]], "relaxed_in": "r²SCAN", "starting_structure": "a calculated one from the Alexandria database"}, "ground_state": {"method": "r²SCAN", "program": "our DFT code", "energy_above_hull_meV_per_atom": 12, "magnetic_order": "none"}, "run_times": {"this_property": ["Our DFT code, r²SCAN single point with Bader charges (12 atoms, 360 k-points): 13 s on 16 vCPUs (Intel Xeon)."]}}